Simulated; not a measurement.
{"material": "amorphous H₃₈C₃₁Si₃₁ at 1.929 g/cm³", "family": "covalent amorphous films", "design": {"base": "C", "second": "H", "second_percent": 38, "third": "Si", "third_percent": 31, "fourth": null, "fourth_percent": 0, "packing": 86}, "nominal_atomic_percent": {"C": 31.0, "H": 38.0, "Si": 31.0}, "method": "One cell of this glass, which learned potentials quenched from the melt and DFT then relaxed. One cell's values scatter about the glass's. Springs hindered gas molecules from forming while it was hot, and where there is Si they also hinder any O from bonding to C or H. The density is an input. So fast a quench leaves far more dangling bonds than a real film has, and the composition may really crystallise or unmix. VASP then calculated the cells in r²SCAN+rVV10 at one k-point, without spin. A learned potential proposes how the ions follow a strain or a field, and directions in which it slides are pinned. That can leave one cell's modulus a fifth too high. The moduli are Voigt's averages, an upper bound. Neighbours are counted within 0.4 Å of the sum of their covalent radii but not across four-membered rings, and their means are over the atoms other than hydrogen. The mean bond length averages each kind of bond's median, and leaves out bonds to hydrogen. The formation energy is from the elements' crystals and molecules, with no correction. The electrons' responses are plain r²SCAN's. The spectrum is of independent electrons on a finer mesh, with the empty bands raised by HSE06's shift. The index is at 633 nm, from ε∞ in a finite field, with that spectrum's dispersion.", "check_against_measurements": {"summary": "Against measurements on deposited films, at their measured densities, this method's mean error, and its root-mean-square error in a change, were: Young's modulus 15% high and 31% (9 cases, and 4 with no value); index 31% high and 76% (10 cases, and 7 with no value); dielectric constant κ 4% low and 23% (13 cases, and 1 with no value). Over amorphous materials of all sorts, they were 1% high and 2% for 50 bond lengths, and 1% high and 13% for 53 coordination numbers. The index did no better than predicting no change. No formation energy or thermal conductivity was compared.", "properties": {"Young's modulus": {"bar": "missed, with an error in a change of 31%, against a bar of 22% and 143% for predicting no change", "least_change_taken_as_resolved": "37%"}, "dielectric constant κ": {"bar": "missed, with an error in a change of 23%, against a bar of 15% and 40% for predicting no change", "least_change_taken_as_resolved": "27%"}, "mean bond length": {"bar": "missed, with an error in a change of 2.7% among films, against a bar of 2% and 22% for predicting no change", "least_change_taken_as_resolved": "4%"}, "mean coordination number": {"bar": "missed, with an error in a change of 13% (15% among films), against a bar of 10% and 69% for predicting no change", "least_change_taken_as_resolved": "17%"}}, "failed": {"refractive index": "an error in a change of 76%, against a bar of 3.5% and 18% for predicting no change"}}, "atoms_in_the_cell": {"C": 42, "H": 52, "Si": 42}, "density_g_per_cm3": 1.929, "youngs_modulus_gpa": 84.499, "mean_coordination": 3.976, "mean_bond_length_angstrom": 1.881, "formation_energy_ev_per_atom": -0.02, "pressure_gpa": -0.212, "bulk_modulus_gpa": 54.485, "shear_modulus_gpa": 34.03, "failures": [], "structure_from_the_learned_potential": {"cubic_cell_side_angstrom": 11.434, "positions_angstrom": {"C": [[9.901, 0.204, 4.619], [6.181, 0.184, 6.96], [6.339, 1.73, 4.409], [11.309, 6.341, 4.53], [5.984, 2.132, 10.649], [8.513, 2.14, 6.591], [1.387, 11.097, 5.135], [11.042, 9.142, 0.177], [6.402, 0.339, 1.567], [4.206, 2.713, 1.524], [4.511, 5.713, 1.51], [6.783, 0.497, 8.374], [7.45, 6.495, 1.878], [1.96, 7.102, 2.357], [7.022, 8.887, 8.427], [8.502, 9.481, 2.072], [8.666, 11.022, 5.01], [4.514, 7.331, 4.244], [7.482, 8.932, 6.926], [8.599, 7.836, 4.484], [6.695, 5.935, 6.418], [4.12, 10.0, 6.016], [10.645, 9.007, 6.346], [1.858, 8.126, 5.514], [11.322, 9.124, 3.433], [3.131, 9.528, 3.242], [0.9, 6.785, 10.053], [7.012, 3.493, 1.739], [3.974, 0.742, 3.593], [4.98, 7.47, 10.28], [10.149, 6.854, 1.906], [5.448, 8.771, 1.456], [9.094, 4.77, 11.164], [8.558, 10.739, 10.717], [2.477, 7.93, 1.024], [3.489, 11.225, 0.701], [6.211, 9.979, 4.116], [5.53, 10.401, 10.346], [2.427, 9.505, 10.033], [8.157, 7.839, 11.071], [3.705, 0.702, 8.906], [3.444, 1.64, 6.328]], "H": [[9.987, 1.285, 4.763], [7.161, 5.116, 6.967], [9.799, 3.387, 1.945], [9.558, 1.831, 6.571], [10.681, 8.323, 7.205], [7.069, 3.282, 8.496], [0.215, 0.375, 2.697], [8.45, 3.166, 6.228], [9.191, 0.601, 1.655], [1.224, 10.319, 1.536], [4.255, 9.162, 8.244], [3.049, 4.978, 3.747], [2.142, 4.419, 0.846], [4.511, 6.663, 9.7], [6.723, 4.378, 4.231], [4.053, 7.377, 6.991], [10.627, 5.515, 4.763], [2.225, 5.404, 5.819], [8.818, 2.143, 0.17], [0.535, 6.315, 7.191], [9.203, 0.113, 10.35], [9.833, 8.86, 9.142], [4.228, 3.487, 4.468], [8.674, 3.017, 3.873], [0.793, 1.524, 7.096], [7.11, 6.135, 9.149], [11.252, 10.22, 0.175], [2.027, 9.454, 9.014], [4.307, 3.137, 2.536], [8.941, 2.041, 9.315], [9.128, 6.761, 6.94], [8.442, 4.699, 10.29], [1.427, 9.979, 7.616], [1.773, 6.427, 9.504], [7.06, 2.153, 10.451], [4.494, 3.33, 8.292], [6.284, 5.514, 5.509], [1.182, 2.394, 4.905], [1.783, 1.54, 2.008], [5.938, 8.968, 8.293], [10.12, 4.623, 10.816], [2.127, 3.043, 8.424], [0.598, 5.986, 10.735], [1.426, 0.684, 10.503], [8.867, 5.198, 3.798], [5.393, 6.76, 4.545], [5.855, 6.289, 7.015], [5.6, 3.064, 10.233], [0.436, 4.709, 2.354], [9.282, 10.956, 7.701], [0.093, 6.933, 9.333], [3.859, 4.301, 10.653]], "Si": [[7.856, 2.038, 8.308], [6.878, 7.479, 9.728], [3.391, 2.362, 8.061], [8.175, 11.094, 1.143], [5.82, 0.26, 3.358], [6.258, 5.204, 1.767], [0.985, 9.632, 6.262], [3.478, 6.214, 3.073], [7.96, 7.297, 6.183], [8.895, 6.387, 0.58], [8.729, 3.398, 0.928], [5.392, 0.7, 9.624], [7.181, 10.449, 9.47], [4.908, 8.864, 3.264], [3.151, 10.796, 4.509], [2.597, 9.818, 1.537], [10.46, 8.05, 4.744], [3.666, 8.174, 5.806], [10.334, 8.735, 1.874], [4.47, 2.066, 4.804], [1.162, 6.442, 5.857], [6.044, 9.968, 6.012], [4.254, 0.109, 7.094], [9.071, 9.988, 6.602], [9.469, 9.099, 10.56], [5.907, 2.127, 1.031], [1.621, 1.354, 5.876], [3.219, 1.194, 1.929], [8.011, 9.555, 3.87], [4.344, 7.442, 0.622], [2.687, 11.335, 10.378], [7.228, 3.132, 3.609], [1.299, 8.316, 11.041], [8.76, 6.527, 3.178], [3.599, 4.26, 0.676], [1.687, 8.444, 3.653], [7.4, 0.945, 5.696], [11.42, 10.941, 3.868], [7.254, 8.274, 1.271], [0.312, 6.155, 2.65], [4.278, 9.117, 9.702], [5.246, 10.543, 0.688]]}}, "structure_relaxed_by_dft": {"cubic_cell_side_angstrom": 11.434, "positions_angstrom": {"C": [[9.815, 0.26, 4.38], [6.168, 0.183, 6.967], [6.324, 1.733, 4.421], [11.297, 6.352, 4.532], [6.005, 2.125, 10.66], [8.552, 2.105, 6.578], [1.405, 11.073, 5.17], [11.042, 9.141, 0.183], [6.409, 0.342, 1.579], [4.215, 2.713, 1.535], [4.518, 5.709, 1.536], [6.803, 0.498, 8.376], [7.446, 6.502, 1.886], [1.975, 7.1, 2.371], [7.013, 8.863, 8.417], [8.502, 9.492, 2.085], [8.652, 10.996, 5.049], [4.527, 7.327, 4.254], [7.498, 8.929, 6.922], [8.593, 7.847, 4.475], [6.738, 5.919, 6.434], [4.138, 9.978, 6.03], [10.648, 9.023, 6.357], [1.862, 8.106, 5.525], [11.339, 9.15, 3.449], [3.124, 9.527, 3.244], [0.886, 6.805, 10.042], [7.032, 3.489, 1.745], [3.953, 0.743, 3.595], [4.987, 7.466, 10.291], [10.154, 6.876, 1.911], [5.45, 8.778, 1.459], [9.095, 4.778, 11.181], [8.552, 10.728, 10.714], [2.483, 7.918, 1.043], [3.49, 11.229, 0.705], [6.183, 9.984, 4.102], [5.531, 10.396, 10.346], [2.426, 9.509, 10.059], [8.153, 7.844, 11.08], [3.705, 0.717, 8.919], [3.439, 1.623, 6.331]], "H": [[9.575, 1.178, 3.841], [7.217, 5.122, 7.012], [9.81, 3.335, 1.973], [9.574, 1.745, 6.411], [10.676, 8.333, 7.213], [7.173, 3.272, 8.525], [0.382, 0.386, 2.726], [8.494, 3.131, 6.206], [9.22, 0.628, 1.585], [1.201, 10.308, 1.529], [4.241, 9.14, 8.255], [3.045, 4.955, 3.771], [2.134, 4.424, 0.865], [4.506, 6.665, 9.704], [6.534, 4.414, 4.166], [4.072, 7.359, 7.001], [10.616, 5.521, 4.759], [2.205, 5.382, 5.831], [8.813, 2.145, 0.144], [0.498, 6.313, 7.195], [9.184, 0.109, 10.334], [9.821, 8.833, 9.14], [4.22, 3.492, 4.471], [8.606, 3.164, 3.972], [0.832, 1.454, 7.204], [7.098, 6.101, 9.191], [11.245, 10.226, 0.158], [2.025, 9.427, 9.04], [4.307, 3.129, 2.552], [9.006, 1.986, 9.331], [9.178, 6.765, 6.926], [8.408, 4.699, 10.328], [1.447, 9.908, 7.652], [1.768, 6.42, 9.518], [7.088, 2.114, 10.482], [4.537, 3.317, 8.269], [6.338, 5.462, 5.533], [1.125, 2.398, 4.999], [1.777, 1.569, 1.981], [5.928, 8.961, 8.291], [10.114, 4.647, 10.797], [2.161, 3.096, 8.423], [0.544, 6.011, 10.718], [1.424, 0.701, 10.518], [8.873, 5.194, 3.779], [5.421, 6.773, 4.559], [5.887, 6.279, 7.018], [5.637, 3.058, 10.222], [0.406, 4.706, 2.367], [9.327, 10.906, 7.806], [0.102, 6.977, 9.299], [3.87, 4.296, 10.663]], "Si": [[7.931, 2.008, 8.301], [6.879, 7.469, 9.735], [3.403, 2.371, 8.052], [8.194, 11.101, 1.144], [5.809, 0.262, 3.366], [6.269, 5.199, 1.788], [0.991, 9.621, 6.279], [3.486, 6.199, 3.104], [7.992, 7.298, 6.182], [8.895, 6.401, 0.593], [8.752, 3.385, 0.937], [5.4, 0.703, 9.627], [7.184, 10.428, 9.454], [4.903, 8.867, 3.265], [3.139, 10.793, 4.52], [2.581, 9.831, 1.546], [10.453, 8.081, 4.752], [3.671, 8.16, 5.811], [10.337, 8.767, 1.903], [4.449, 2.063, 4.812], [1.145, 6.43, 5.863], [6.072, 9.973, 6.012], [4.257, 0.097, 7.1], [9.082, 10.046, 6.608], [9.47, 9.099, 10.563], [5.918, 2.127, 1.041], [1.583, 1.322, 5.923], [3.208, 1.199, 1.938], [8.005, 9.602, 3.892], [4.359, 7.437, 0.634], [2.685, 11.348, 10.384], [7.172, 3.168, 3.631], [1.296, 8.316, 11.062], [8.763, 6.54, 3.179], [3.597, 4.261, 0.693], [1.675, 8.45, 3.669], [7.421, 0.922, 5.697], [11.376, 11.027, 3.893], [7.261, 8.286, 1.291], [0.305, 6.161, 2.657], [4.272, 9.115, 9.721], [5.25, 10.553, 0.694]]}}, "run_times": ["melt and quenches on learned NEPs in LAMMPS, and an anneal on PET-MAD-S 1.6, 6 runs (136 to 138 atoms): 5,740 to 8,972 s each on 4 vCPUs (AMD EPYC).", "r²SCAN+rVV10 relaxation in VASP, 6 runs (136 to 138 atoms): 414 to 1,141 s each on 16 vCPUs (AMD EPYC, Intel Xeon).", "r²SCAN response to a field in VASP, 3 runs (136 to 138 atoms): 1,172 to 1,485 s each on 16 vCPUs (AMD EPYC, Intel Xeon).", "r²SCAN+rVV10 force constants in VASP, 2 runs (136 atoms): 523 to 644 s each on 16 vCPUs (AMD EPYC, Intel Xeon).", "r²SCAN+rVV10 elastic constants in VASP, 6 runs (136 to 138 atoms): 794 to 1,250 s each on 16 vCPUs (AMD EPYC, Intel Xeon).", "HSE06 levels in VASP, 4 runs (136 to 138 atoms): 56 to 602 s each on 16 vCPUs (AMD EPYC).", "r²SCAN optical spectrum in VASP, 4 runs (136 to 138 atoms): 377 to 577 s each on 16 vCPUs (AMD EPYC, Intel Xeon).", "r²SCAN response to a field in VASP, with no result: 89 s on 16 vCPUs (AMD EPYC).", "r²SCAN response to a field in VASP (again, by damped steps, as the Born charges had missed their sum rule) (138 atoms): 1,313 s on 16 vCPUs (AMD EPYC).", "r²SCAN+rVV10 force constants in VASP, with no result: 1,030 s on 16 vCPUs (AMD EPYC)."]}